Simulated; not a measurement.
{"formula": "Cs2KGdCl6", "space_group": "Fm-3m", "property": "magnetic ordering temperature, exchange couplings and magnons", "method": {"name": "r²SCAN+rVV10 fit to collinear orders' energies, with a classical Monte Carlo", "program": "The DFT code and UppASD 6.0.2", "known_error": "Our tests had too few crystals with such spins to give its error."}, "notes": ["These values belong to the calculated collinear order, which may well not be the real one, and another order would have others.", "The couplings are from the energies of collinear orders, with the relaxed crystal held. 8 runs were made, in cells of up to 40 atoms. The k-meshes have 9 to 18 points.", "The remaining notes are on the crystal's structure and ground state.", "The gap of a halide in r²SCAN+rVV10 is typically 25 to 35% too narrow, by our tests.", "r²SCAN+rVV10 can choose the wrong magnetic order, or give one to a crystal that really has none."], "caution": "Some of these results are doubtful; see the notes after them.", "structure": {"cell": {"a": 11.133}, "sites": [["Cs", "8c", 0.25, 0.25, 0.25], ["K", "4a", 0, 0, 0], ["Gd", "4b", 0.5, 0.5, 0.5], ["Cl", "24e", 0.2626, 0, 0]], "relaxed_in": "r²SCAN+rVV10", "starting_structure": "a calculated one from the Alexandria database"}, "values": {"curie_temperature_K": null}, "ground_state": {"method": "r²SCAN+rVV10", "program": "dft", "energy_above_hull_meV_per_atom": 17, "magnetic_order": "ferromagnetic", "kind_of_order_is_decided_in_this_method": false}, "notes_on_the_results": {"notes": ["The fit is too poor for any of the figures below to be given as a value. Such a misfit comes from couplings of more than two spins, from orbitals that are filled differently in different orders, or from longer couplings than could be fitted.", "They are fitted to E = −Σ J e·e over pairs of unit vectors, so a positive J favours parallel spins. There is 1 coupling, out to 7.9 Å, which takes in those of longer bonds. The fit misses the energies by 0.00 meV per spin, where those energies span 0.02 meV per spin. The spins are Gd 7.0 μB, by the orders' net moments.", "No coupling reaches 0.01 meV, so its spins are as good as free, and there are no values.", "The remaining notes are on the crystal's structure and ground state.", "Another structure of this formula, one from our own calculations in space group P2_1/c, lies 12 meV per atom below the crystal.", "The magnetic order is undecided, since the lowest states are too close to rank with confidence. The spins lie 7.9 Å or more apart and hardly couple, so they would be paramagnetic at all but the lowest temperatures."]}, "run_times": {"this_property": ["r²SCAN+rVV10 single point, 4 runs (20 atoms, spin-polarised): from 27 s (16 k-points) to 51 s (18 k-points) on 4 vCPUs (Intel Xeon), summing to 2.4 min.", "r²SCAN+rVV10 single point, 4 runs (40 atoms, 9 k-points, spin-polarised): 16 to 28 s each on 16 vCPUs (Intel Xeon), summing to 81 s.", "Together these used 31 vCPU-minutes."]}}